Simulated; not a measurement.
{"series": "On β-ZrF₄(100), a compound of Al hands one Cl to one Zr atom, and leaves with one of the surface's halogen atoms", "what_changes": "the ligands that stay", "about": "These values are gathered from the members' own records, and the series may have further members that aren't given here. A pair of members is compared in the methods that have both. The methods disagree on it if two put it in opposite orders, each by more than any stated margin, and it's otherwise too close to tell if one is within that margin. Signs are counted likewise. A percentage is null where the mean size is within the margin. Agreement between methods doesn't show that they're right.", "quantities": [{"quantity": "the largest rise on the whole way from the reactants to the products, any desorption included, in eV", "methods_and_checks": ["A model of a step in thermal atomic layer etching. Materials and reagents are varied systematically, so this pair needn't be a known or workable etch. A star marks what is bound to the surface. Each gas is the one written molecule, though some would condense or form dimers, as those of Al and Ga do strongly. Plane-wave PAW DFT on slabs in the DFT code, with no zero-point terms. A learned potential proposed the structures, r²SCAN+rVV10 converged them, and any other method is a single point on those. This sort missed our check against the temperatures at which chlorosilanes begin to exchange Cl for F on fluoride powders, which tests only an order. Over 14 cases, the path's highest point over the free reagent in r²SCAN+rVV10 put 16 of 22 like pairs (73%) in the measured order, where the mark was 75% and chance gives 50%. No other reagent or sort of surface was tested. Si(CH₃)₄, which doesn't react, lay above SiCl₄ on 5 of the 5 fluorides that have both values, where the mark was 5 of 6. No single step's measured barrier was found. RPBE has no dispersion term, so can put a state that dispersion binds, as it does a large adsorbed molecule, far too high. The methods' agreement is therefore also counted without it. A search with twice the effort and another seed led DFT to a highest saddle or a product over 0.1 eV lower in 8 of 28 repeated cases (by up to 1.19 eV), and to another sort of outcome in 3. On bare oxides alone, it found a lower one in 4 of 7. "], "members": [{"member": "AlCl(CH₃)₂", "note": "F* + AlCl(CH₃)₂ → Cl* + AlF(CH₃)₂. Al goes to a terminal F of the same Zr atom. The Al–F bond is already made at the path's start, and its forming may have a barrier. In r²SCAN+rVV10 this path's own products lie 1.5 eV above the saddle. In r²SCAN+rVV10 it is the leaving molecule's desorption (with any later settling of the surface), after the exchange, from the most strongly bound state that a separate search found, into which no path was calculated. Along the path alone it's 1.82 eV. Its own record lists a doubt.", "r²SCAN+rVV10": 2.04, "HSE06-D3(BJ)": 1.87, "rev-vdW-DF2": 1.65, "RPBE": 0.6, "ωB97M-V": 2.03}, {"member": "AlCl₂(CH₃)", "note": "F* + AlCl₂(CH₃) → Cl* + AlFCl(CH₃). Al goes to a terminal F of the same Zr atom. The Al–F bond is already made at the path's start, and its forming may have a barrier. In r²SCAN+rVV10 this path's own products lie 1.8 eV above the saddle. Its own record lists a doubt.", "r²SCAN+rVV10": 2.03, "HSE06-D3(BJ)": 1.81, "rev-vdW-DF2": 1.52, "RPBE": 0.19, "ωB97M-V": 1.98}, {"member": "AlCl₃", "note": "F* + AlCl₃ → Cl* + AlFCl₂. Al goes to a terminal F of the same Zr atom. The Al–F bond is already made at the path's start, and its forming may have a barrier. In r²SCAN+rVV10 this path's own products lie 1.8 eV above the saddle.", "r²SCAN+rVV10": 1.95, "HSE06-D3(BJ)": 1.74, "rev-vdW-DF2": 1.43, "RPBE": 0.17, "ωB97M-V": 1.89}], "agreement": {"margin": 0.03, "all methods but RPBE": {"on_each_member's_sign": {"agree": 3, "disagree": 0}, "on_each_pair's_order": {"agree": 2, "disagree": 0, "too_close_to_tell": 1}}, "all methods": {"on_each_member's_sign": {"agree": 3, "disagree": 0}, "on_each_pair's_order": {"agree": 1, "disagree": 0, "too_close_to_tell": 2}}, "HSE06-D3(BJ) against r²SCAN+rVV10": {"on_each_member's_sign": {"agree": 3, "disagree": 0}, "on_each_pair's_order": {"agree": 2, "disagree": 0, "too_close_to_tell": 1}, "mean_difference": -0.2, "mean_absolute_difference_as_percent_of_the_mean_size": 10.0, "mean_absolute_difference_in_changes_between_members_as_percent_of_their_mean_size": 55.6}, "rev-vdW-DF2 against r²SCAN+rVV10": {"on_each_member's_sign": {"agree": 3, "disagree": 0}, "on_each_pair's_order": {"agree": 2, "disagree": 0, "too_close_to_tell": 1}, "mean_difference": -0.473, "mean_absolute_difference_as_percent_of_the_mean_size": 23.6, "mean_absolute_difference_in_changes_between_members_as_percent_of_their_mean_size": 144.4}, "ωB97M-V against r²SCAN+rVV10": {"on_each_member's_sign": {"agree": 3, "disagree": 0}, "on_each_pair's_order": {"agree": 2, "disagree": 0, "too_close_to_tell": 1}, "mean_difference": -0.04, "mean_absolute_difference_as_percent_of_the_mean_size": 2.0, "mean_absolute_difference_in_changes_between_members_as_percent_of_their_mean_size": 55.6}, "RPBE against r²SCAN+rVV10": {"on_each_member's_sign": {"agree": 3, "disagree": 0}, "on_each_pair's_order": {"agree": 1, "disagree": 0, "too_close_to_tell": 2}, "mean_difference": -1.69, "mean_absolute_difference_as_percent_of_the_mean_size": 84.1, "mean_absolute_difference_in_changes_between_members_as_percent_of_their_mean_size": 444.4}}}, {"quantity": "the adsorption energy, in eV", "methods_and_checks": ["A model of a step in thermal atomic layer etching. Materials and reagents are varied systematically, so this pair needn't be a known or workable etch. A star marks what is bound to the surface. Each gas is the one written molecule, though some would condense or form dimers, as those of Al and Ga do strongly. Plane-wave PAW DFT on slabs in the DFT code, with no zero-point terms. A learned potential proposed the structures, r²SCAN+rVV10 converged them, and any other method is a single point on those. This sort missed our check against the temperatures at which chlorosilanes begin to exchange Cl for F on fluoride powders, which tests only an order. Over 14 cases, the path's highest point over the free reagent in r²SCAN+rVV10 put 16 of 22 like pairs (73%) in the measured order, where the mark was 75% and chance gives 50%. No other reagent or sort of surface was tested. Si(CH₃)₄, which doesn't react, lay above SiCl₄ on 5 of the 5 fluorides that have both values, where the mark was 5 of 6. No single step's measured barrier was found. RPBE has no dispersion term, so can put a state that dispersion binds, as it does a large adsorbed molecule, far too high. The methods' agreement is therefore also counted without it. A search with twice the effort and another seed led DFT to a highest saddle or a product over 0.1 eV lower in 8 of 28 repeated cases (by up to 1.19 eV), and to another sort of outcome in 3. On bare oxides alone, it found a lower one in 4 of 7. "], "members": [{"member": "AlCl(CH₃)₂", "note": "F* + AlCl(CH₃)₂ → Cl* + AlF(CH₃)₂. The gas is bound as an adduct, by its Al to the surface's F. Its own record lists a doubt.", "r²SCAN+rVV10": -1.79, "HSE06-D3(BJ)": -1.7, "rev-vdW-DF2": -1.4, "RPBE": -0.25, "ωB97M-V": -1.74}, {"member": "AlCl₂(CH₃)", "note": "F* + AlCl₂(CH₃) → Cl* + AlFCl(CH₃). The gas is bound as an adduct, by its Al to the surface's F. A ligand has all but passed to the surface. Its own record lists a doubt.", "r²SCAN+rVV10": -1.84, "HSE06-D3(BJ)": -1.65, "rev-vdW-DF2": -1.36, "RPBE": 0.03, "ωB97M-V": -1.77}, {"member": "AlCl₃", "note": "F* + AlCl₃ → Cl* + AlFCl₂. The gas is bound as an adduct, by its Al to the surface's F.", "r²SCAN+rVV10": -1.83, "HSE06-D3(BJ)": -1.65, "rev-vdW-DF2": -1.32, "RPBE": 0.05, "ωB97M-V": -1.75}], "agreement": {"margin": 0.03, "all methods but RPBE": {"on_each_member's_sign": {"agree": 3, "disagree": 0}, "on_each_pair's_order": {"agree": 0, "disagree": 2, "too_close_to_tell": 1}}, "all methods": {"on_each_member's_sign": {"agree": 1, "disagree": 1, "too_close_to_tell": 1}, "on_each_pair's_order": {"agree": 0, "disagree": 2, "too_close_to_tell": 1}}, "HSE06-D3(BJ) against r²SCAN+rVV10": {"on_each_member's_sign": {"agree": 3, "disagree": 0}, "on_each_pair's_order": {"agree": 0, "disagree": 2, "too_close_to_tell": 1}, "mean_difference": 0.153, "mean_absolute_difference_as_percent_of_the_mean_size": 8.4, "mean_absolute_difference_in_changes_between_members_as_percent_of_their_mean_size": 200.0}, "rev-vdW-DF2 against r²SCAN+rVV10": {"on_each_member's_sign": {"agree": 3, "disagree": 0}, "on_each_pair's_order": {"agree": 0, "disagree": 2, "too_close_to_tell": 1}, "mean_difference": 0.46, "mean_absolute_difference_as_percent_of_the_mean_size": 25.3, "mean_absolute_difference_in_changes_between_members_as_percent_of_their_mean_size": 240.0}, "ωB97M-V against r²SCAN+rVV10": {"on_each_member's_sign": {"agree": 3, "disagree": 0}, "on_each_pair's_order": {"agree": 0, "disagree": 0, "too_close_to_tell": 3}, "mean_difference": 0.0667, "mean_absolute_difference_as_percent_of_the_mean_size": 3.7, "mean_absolute_difference_in_changes_between_members_as_percent_of_their_mean_size": 60.0}, "RPBE against r²SCAN+rVV10": {"on_each_member's_sign": {"agree": 1, "disagree": 1, "too_close_to_tell": 1}, "on_each_pair's_order": {"agree": 0, "disagree": 2, "too_close_to_tell": 1}, "mean_difference": 1.76, "mean_absolute_difference_as_percent_of_the_mean_size": 96.9, "mean_absolute_difference_in_changes_between_members_as_percent_of_their_mean_size": 680.0}}}, {"quantity": "the reaction energy, in eV", "methods_and_checks": ["A model of a step in thermal atomic layer etching. Materials and reagents are varied systematically, so this pair needn't be a known or workable etch. A star marks what is bound to the surface. Each gas is the one written molecule, though some would condense or form dimers, as those of Al and Ga do strongly. Plane-wave PAW DFT on slabs in the DFT code, with no zero-point terms. A learned potential proposed the structures, r²SCAN+rVV10 converged them, and any other method is a single point on those. This sort missed our check against the temperatures at which chlorosilanes begin to exchange Cl for F on fluoride powders, which tests only an order. Over 14 cases, the path's highest point over the free reagent in r²SCAN+rVV10 put 16 of 22 like pairs (73%) in the measured order, where the mark was 75% and chance gives 50%. No other reagent or sort of surface was tested. Si(CH₃)₄, which doesn't react, lay above SiCl₄ on 5 of the 5 fluorides that have both values, where the mark was 5 of 6. No single step's measured barrier was found. RPBE has no dispersion term, so can put a state that dispersion binds, as it does a large adsorbed molecule, far too high. The methods' agreement is therefore also counted without it. A search with twice the effort and another seed led DFT to a highest saddle or a product over 0.1 eV lower in 8 of 28 repeated cases (by up to 1.19 eV), and to another sort of outcome in 3. On bare oxides alone, it found a lower one in 4 of 7. "], "members": [{"member": "AlCl(CH₃)₂", "note": "F* + AlCl(CH₃)₂ → Cl* + AlF(CH₃)₂. Its own record lists a doubt.", "r²SCAN+rVV10": 0.04, "HSE06-D3(BJ)": 0.03, "rev-vdW-DF2": 0.04, "RPBE": 0.18, "ωB97M-V": 0.06}, {"member": "AlCl₂(CH₃)", "note": "F* + AlCl₂(CH₃) → Cl* + AlFCl(CH₃). Its own record lists a doubt.", "r²SCAN+rVV10": 0.01, "HSE06-D3(BJ)": 0.01, "rev-vdW-DF2": 0.02, "RPBE": 0.16, "ωB97M-V": 0.03}, {"member": "AlCl₃", "note": "F* + AlCl₃ → Cl* + AlFCl₂.", "r²SCAN+rVV10": 0.02, "HSE06-D3(BJ)": 0.02, "rev-vdW-DF2": 0.03, "RPBE": 0.17, "ωB97M-V": 0.04}], "agreement": {"margin": 0.03, "all methods but RPBE": {"on_each_member's_sign": {"agree": 0, "disagree": 0, "too_close_to_tell": 3}, "on_each_pair's_order": {"agree": 0, "disagree": 0, "too_close_to_tell": 3}}, "all methods": {"on_each_member's_sign": {"agree": 0, "disagree": 0, "too_close_to_tell": 3}, "on_each_pair's_order": {"agree": 0, "disagree": 0, "too_close_to_tell": 3}}, "HSE06-D3(BJ) against r²SCAN+rVV10": {"on_each_member's_sign": {"agree": 0, "disagree": 0, "too_close_to_tell": 3}, "on_each_pair's_order": {"agree": 0, "disagree": 0, "too_close_to_tell": 3}, "mean_difference": -0.00333, "mean_absolute_difference_as_percent_of_the_mean_size": null, "mean_absolute_difference_in_changes_between_members_as_percent_of_their_mean_size": null}, "rev-vdW-DF2 against r²SCAN+rVV10": {"on_each_member's_sign": {"agree": 1, "disagree": 0, "too_close_to_tell": 2}, "on_each_pair's_order": {"agree": 0, "disagree": 0, "too_close_to_tell": 3}, "mean_difference": 0.00667, "mean_absolute_difference_as_percent_of_the_mean_size": null, "mean_absolute_difference_in_changes_between_members_as_percent_of_their_mean_size": null}, "ωB97M-V against r²SCAN+rVV10": {"on_each_member's_sign": {"agree": 1, "disagree": 0, "too_close_to_tell": 2}, "on_each_pair's_order": {"agree": 0, "disagree": 0, "too_close_to_tell": 3}, "mean_difference": 0.02, "mean_absolute_difference_as_percent_of_the_mean_size": null, "mean_absolute_difference_in_changes_between_members_as_percent_of_their_mean_size": null}, "RPBE against r²SCAN+rVV10": {"on_each_member's_sign": {"agree": 1, "disagree": 0, "too_close_to_tell": 2}, "on_each_pair's_order": {"agree": 0, "disagree": 0, "too_close_to_tell": 3}, "mean_difference": 0.147, "mean_absolute_difference_as_percent_of_the_mean_size": null, "mean_absolute_difference_in_changes_between_members_as_percent_of_their_mean_size": null}}}]}